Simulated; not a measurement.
{"formula": "RbNaTeBr6", "space_group": "P312", "property": "Bader charges", "method": {"name": "r²SCAN+rVV10, with Bader's analysis of the density", "program": "our DFT code", "known_error": "In our tests on over 100 crystals, our DFT code's and VASP's mean charges of an element differed by 0.01 e in the median, and by about 0.3 e at most, in perchlorates, where our DFT code's match a calculation with all the electrons."}, "notes": ["A Bader charge is not an oxidation state: in a salt it's usually smaller, and in an alloy it also counts how the atoms share the space.", "Our own script averages the atoms' charges, and gives any maximum of the density on a bond between two like atoms of a non-metal or metalloid to those atoms.", "The values leave out spin–orbit coupling.", "The remaining notes are on the crystal's structure and ground state.", "The gap of a halide in r²SCAN+rVV10 is typically 25 to 35% too narrow, by our tests.", "With spin–orbit coupling a gap in r²SCAN+rVV10 is usually too narrow, so it needn't be nearer the real one than the gap without."], "values": {"mean_charges_e": {"Rb": 0.86, "Na": 0.87, "Te": 1.47, "Br": -0.53}, "mean_basin_volumes_Å3": {"Rb": 29.6, "Na": 9.4, "Te": 19.7, "Br": 43.1}}, "structure": {"cell": {"a": 7.349, "c": 7.115}, "sites": [["Rb", "1a", 0, 0, 0], ["Na", "1d", "1/3", "2/3", 0.5], ["Te", "1f", "2/3", "1/3", 0.5], ["Br", "6l", 0.382, 0.0201, 0.7245]], "relaxed_in": "r²SCAN+rVV10", "starting_structure": "a calculated one from the Alexandria database"}, "ground_state": {"method": "r²SCAN+rVV10", "program": "our DFT code", "energy_above_hull_meV_per_atom": 55, "magnetic_order": "none"}, "notes_on_the_results": {"notes": ["The basins leave out 5% of the cell, where the density is under 0.001 electrons per bohr³."]}, "run_times": {"this_property": ["Our DFT code, r²SCAN+rVV10 single point with Bader charges (9 atoms, 150 k-points): 30 s on 4 vCPUs (Intel Xeon)."]}}